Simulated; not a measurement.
{"material": "amorphous SiO₂/largely crystalline HfO₂ with an oxide layer of 75% Nb and 25% Mo", "family": "dipole layers between amorphous silica and largely crystalline hafnia", "design": {"dopant": "Mo", "codopant": "Nb", "share": 75}, "added_cations_1e14_per_cm2": {"Mo": 1.81, "Nb": 5.44}, "method": "Learned potentials made this structure. NEP89 quenched the two films, and PET-MAD relaxed them, and then, with every mass set to 25 u, melted the middle of the stack at 5000 K, held it at 3200 K for 4.5 ps, cooled it to 1400 K in 9 ps and then to 100 K, and relaxed it. r²SCAN at 500 eV (PAW, Γ point, dipole correction) then relaxed it for up to 12 steps, towards 0.12 eV/Å. Atoms tagged 0 stayed where the potentials put them, and those tagged 2 moved as one body. The undoped stacks' and crystalline oxides' values were calculated beforehand in the DFT code, with the same PAW files. A threshold shift is the vacuum step of a blank, which is the same stack with a layer of HfO₂, less this stack's.", "check_against_measurements": "This method missed its check: for six elements, differences between mean shifts were 0.32 V off, where 0.25 was allowed and predicting no change gives 0.44. That supports a large change's direction, and not its size. The other quantities are unchecked. No measured shift was compared for Mo. No measured shift was compared for Nb.", "limits": "There is no silicon channel, gate metal or fixed charge, and the layer was put at the interface by hand. The potentials have no explicit long-range electrostatics. PET-MAD's energies favour large dipoles more than r²SCAN's do, so it probably exaggerates differences between layers. The slab's free faces can set its gap. The melt's height is fixed by an assumed volume for each oxide, which the added thickness mostly repeats.", "note": "This is one small glass. Its step scatters from glass to glass by 0.6 to 1.2 V, depending on the layer, so only the mean of many is a prediction. A state's shares are as the DFT code divides it among the atoms, and another division would give other shares.", "zero_of_the_shifts": "The blank only adds HfO₂ to HfO₂, which should shift nothing, yet its vacuum step lies 0.26 ± 0.05 V from that of the stack with no layer, for an unknown cause. So the zero of these shifts is unsure by about that much, and those from the blank were mostly more negative than the measured ones. This layer's mean shift is negative from the blank and positive from the stack with no layer, so the calculation doesn't show which way it moves a threshold.", "threshold_shift_of_all_cells_V": {"mean": -0.178, "standard_error": 0.065, "cells": 124, "mean_from_the_stack_with_no_layer": 0.084}, "r2SCAN": {"vacuum_step_hafnia_less_silica_eV": -1.896, "slab_gap_eV": 2.882, "highest_filled_state_shares": {"O": 0.95, "Si": 0.0, "Hf": 0.04, "Mo": 0.0, "Nb": 0.01}, "lowest_empty_state_shares": {"O": 0.38, "Si": 0.0, "Hf": 0.03, "Mo": 0.47, "Nb": 0.12}, "threshold_shift_V": 0.041, "largest_force_left_eV_per_angstrom": 0.095, "dopants": {"Mo": {"effective_coordination_number": 3.59, "oxygen_bond_angstrom": 1.757, "share_of_its_oxygens_on_Si": 0.12, "share_of_its_oxygens_on_Hf": 0.38}, "Nb": {"effective_coordination_number": 5.03, "oxygen_bond_angstrom": 1.945, "share_of_its_oxygens_on_Si": 0.27, "share_of_its_oxygens_on_Hf": 0.7}}, "Si_O_Si_bridges": 41, "oxygens_on_one_Si": 14, "O_O_bonds": 0}, "structure_from_the_learned_potentials": {"cell_angstrom": [10.5, 10.5, 30.0], "elements": "O O O O O O O O O O Si O O Si O Si O Si Si Si O O Si O Si Si O O O O O O O O O Si Si Si Si O O O O Si Si Si Si O O O O O O Si O Si Si Si O Si Si O O O Si O O O O O O O Hf O O Hf O O O Hf Hf O Hf O Hf Hf Hf Hf O Hf O O Hf O O O Hf Hf Hf O O O O O O O O O O O O Hf Hf O Hf Hf O O O Hf O O Hf O O O O O Hf O O O O O O Hf O O Hf O O O O Hf Mo Nb O O O O O Nb O O O O O O Nb O O O O Mo O O O O Nb O O Nb Nb", "tags": "00000010100110011001011100111000000101111111001101010010101110101011111111121122221111221121212211222221111222121122121111112121212212212211222211111111111111111111111111111", "positions_angstrom": [[5.554, 1.892, 6.239], [6.562, 4.452, 5.731], [10.26, 9.547, 7.676], [0.335, 1.472, 8.795], [4.855, 10.169, 7.603], [3.696, 0.195, 5.263], [6.47, 1.544, 10.062], [0.95, 10.071, 5.35], [0.809, 4.65, 14.296], [6.982, 8.707, 7.704], [5.445, 3.518, 6.533], [9.82, 2.883, 13.257], [10.112, 6.948, 14.021], [2.313, 3.588, 6.167], [0.058, 5.784, 7.942], [3.512, 7.194, 9.576], [1.819, 2.981, 12.386], [0.138, 5.9, 6.327], [1.889, 1.726, 8.399], [0.602, 8.223, 13.892], [4.656, 7.613, 8.508], [2.53, 6.187, 8.762], [10.082, 5.557, 14.895], [8.017, 3.457, 9.11], [2.177, 0.62, 5.723], [10.296, 10.442, 9.005], [1.765, 5.153, 18.276], [1.239, 8.353, 12.415], [0.985, 2.115, 15.008], [8.821, 9.131, 5.646], [3.919, 3.954, 6.075], [5.776, 3.847, 8.123], [0.394, 7.495, 5.978], [2.238, 0.575, 7.331], [6.264, 9.827, 5.463], [6.074, 0.284, 11.016], [7.304, 8.705, 6.091], [0.602, 6.152, 17.862], [1.042, 5.737, 9.266], [7.732, 8.833, 14.538], [8.704, 0.534, 9.176], [6.255, 5.196, 10.313], [2.624, 8.446, 10.12], [2.347, 3.326, 10.846], [7.601, 5.665, 6.173], [6.919, 4.729, 8.927], [8.833, 9.953, 14.928], [4.082, 9.078, 14.334], [7.612, 5.646, 7.796], [4.124, 6.518, 10.895], [9.173, 5.46, 5.726], [8.897, 10.178, 16.529], [2.057, 3.175, 7.714], [10.387, 9.056, 6.134], [0.362, 9.642, 10.263], [5.102, 0.3, 6.119], [4.896, 5.149, 11.289], [5.566, 8.991, 8.469], [1.259, 4.365, 10.144], [1.143, 8.32, 10.794], [8.035, 1.941, 9.732], [7.103, 7.134, 5.636], [3.305, 7.468, 19.239], [1.957, 2.213, 5.3], [0.839, 3.133, 13.698], [1.336, 4.87, 5.817], [5.813, 9.538, 9.987], [5.992, 8.344, 12.375], [3.837, 3.96, 10.938], [0.506, 6.911, 10.28], [2.544, 1.987, 9.89], [7.245, 0.332, 12.208], [2.217, 8.91, 16.804], [9.102, 9.637, 20.364], [1.006, 2.599, 17.45], [1.303, 7.196, 23.205], [1.145, 9.836, 20.188], [8.193, 1.615, 21.024], [8.303, 5.831, 24.681], [10.053, 4.531, 24.31], [4.806, 1.947, 23.208], [4.806, 5.828, 24.677], [9.996, 4.996, 20.806], [4.198, 8.176, 16.841], [10.142, 0.891, 20.545], [6.696, 5.001, 14.243], [6.551, 9.78, 24.307], [6.556, 4.535, 24.308], [3.72, 4.239, 19.593], [6.76, 5.829, 20.518], [6.552, 8.308, 22.915], [9.394, 0.884, 18.588], [1.302, 1.946, 23.209], [1.408, 1.807, 21.097], [1.302, 8.636, 24.73], [8.301, 0.578, 24.684], [9.966, 1.59, 16.584], [10.397, 8.16, 19.932], [10.051, 9.782, 24.308], [3.054, 3.057, 22.923], [10.053, 3.058, 22.922], [8.3, 8.637, 24.727], [4.807, 3.388, 24.734], [3.703, 3.026, 17.055], [1.429, 4.494, 20.857], [4.695, 1.628, 21.112], [4.508, 9.762, 20.111], [4.8, 0.578, 24.68], [10.053, 8.307, 22.918], [3.053, 8.309, 22.918], [7.682, 6.154, 12.826], [8.303, 7.196, 23.202], [1.891, 3.302, 19.25], [8.661, 8.441, 11.558], [4.802, 7.196, 23.203], [3.054, 4.531, 24.31], [6.848, 1.301, 18.906], [1.304, 5.827, 24.678], [1.055, 0.13, 16.711], [6.233, 0.461, 20.641], [10.067, 3.05, 19.775], [8.653, 2.978, 17.371], [3.019, 5.946, 20.464], [8.091, 4.248, 20.567], [8.304, 3.388, 24.734], [8.468, 6.836, 21.06], [10.05, 5.779, 22.722], [4.74, 0.544, 11.964], [8.303, 1.945, 23.21], [1.158, 7.042, 21.078], [1.302, 3.385, 24.737], [3.046, 0.53, 22.723], [8.725, 1.051, 14.63], [3.053, 5.78, 22.723], [10.049, 0.529, 22.724], [2.944, 0.418, 20.535], [4.803, 8.636, 24.731], [6.55, 0.53, 22.723], [5.097, 8.182, 18.81], [4.905, 6.652, 21.094], [1.3, 0.577, 24.682], [6.555, 5.78, 22.72], [6.556, 3.058, 22.92], [3.052, 9.783, 24.308], [7.597, 7.923, 12.767], [8.086, 2.788, 19.124], [3.496, 0.04, 16.83], [10.189, 9.54, 14.168], [4.396, 5.727, 17.403], [8.811, 2.212, 11.129], [6.062, 6.905, 15.083], [8.23, 1.941, 12.884], [10.033, 6.056, 19.112], [6.407, 6.734, 18.864], [8.613, 4.937, 14.913], [6.511, 9.092, 17.236], [6.78, 9.227, 19.713], [9.049, 8.221, 18.303], [2.527, 1.572, 16.489], [5.263, 5.102, 12.84], [6.388, 4.011, 18.894], [2.758, 1.472, 18.892], [1.016, 7.768, 18.031], [5.033, 4.2, 17.574], [10.479, 5.928, 16.425], [5.997, 4.11, 16.076], [5.97, 0.118, 14.943], [3.419, 1.542, 14.672], [5.609, 8.597, 15.582], [1.676, 8.184, 15.1], [6.946, 3.095, 13.409], [4.534, 0.304, 13.854], [8.12, 9.712, 18.399]]}, "structure_after_r2SCAN": {"cell_angstrom": [10.5, 10.5, 30.0], "elements": "O O O O O O O O O O Si O O Si O Si O Si Si Si O O Si O Si Si O O O O O O O O O Si Si Si Si O O O O Si Si Si Si O O O O O O Si O Si Si Si O Si Si O O O Si O O O O O O O Hf O O Hf O O O Hf Hf O Hf O Hf Hf Hf Hf O Hf O O Hf O O O Hf Hf Hf O O O O O O O O O O O O Hf Hf O Hf Hf O O O Hf O O Hf O O O O O Hf O O O O O O Hf O O Hf O O O O Hf Mo Nb O O O O O Nb O O O O O O Nb O O O O Mo O O O O Nb O O Nb Nb", "tags": "00000010100110011001011100111000000101111111001101010010101110101011111111121122221111221121212211222221111222121122121111112121212212212211222211111111111111111111111111111", "positions_angstrom": [[5.554, 1.892, 6.239], [6.562, 4.452, 5.731], [10.26, 9.547, 7.676], [0.335, 1.472, 8.795], [4.855, 10.169, 7.603], [3.696, 0.195, 5.263], [6.528, 1.563, 10.024], [0.95, 10.071, 5.35], [1.004, 4.5, 14.171], [6.982, 8.707, 7.704], [5.445, 3.518, 6.533], [9.968, 2.765, 13.176], [10.312, 6.799, 13.812], [2.313, 3.588, 6.167], [0.058, 5.784, 7.942], [3.506, 7.165, 9.53], [1.966, 2.864, 12.282], [0.138, 5.9, 6.327], [1.889, 1.726, 8.399], [0.816, 8.069, 13.752], [4.656, 7.613, 8.508], [2.555, 6.132, 8.716], [10.255, 5.416, 14.696], [8.035, 3.481, 9.096], [2.177, 0.62, 5.723], [10.296, 10.442, 9.005], [2.033, 4.956, 17.985], [1.44, 8.284, 12.294], [1.195, 1.911, 14.826], [8.821, 9.131, 5.646], [3.919, 3.954, 6.075], [5.776, 3.847, 8.123], [0.394, 7.495, 5.978], [2.238, 0.575, 7.331], [6.264, 9.827, 5.463], [6.191, 0.265, 10.939], [7.304, 8.705, 6.091], [0.854, 5.954, 17.616], [1.07, 5.7, 9.236], [7.946, 8.652, 14.33], [8.704, 0.522, 9.119], [6.258, 5.25, 10.281], [2.629, 8.459, 9.964], [2.428, 3.299, 10.764], [7.601, 5.665, 6.173], [6.919, 4.729, 8.927], [9.026, 9.779, 14.726], [4.287, 8.993, 14.176], [7.612, 5.646, 7.796], [4.08, 6.516, 10.885], [9.173, 5.46, 5.726], [9.127, 9.973, 16.323], [2.057, 3.175, 7.714], [10.387, 9.056, 6.134], [0.372, 9.646, 10.266], [5.102, 0.3, 6.119], [4.903, 5.162, 11.24], [5.566, 8.991, 8.469], [1.299, 4.331, 10.121], [1.19, 8.308, 10.698], [8.082, 1.952, 9.663], [7.103, 7.134, 5.636], [3.562, 7.264, 18.966], [1.957, 2.213, 5.3], [1.0, 2.988, 13.579], [1.336, 4.87, 5.817], [5.882, 9.512, 9.966], [6.132, 8.179, 12.277], [3.903, 3.949, 10.833], [0.553, 6.888, 10.239], [2.608, 1.944, 9.846], [7.394, 0.234, 12.078], [2.49, 8.714, 16.621], [9.381, 9.412, 20.106], [1.222, 2.387, 17.253], [1.578, 6.937, 22.934], [1.424, 9.617, 19.907], [8.461, 1.374, 20.763], [8.578, 5.571, 24.41], [10.328, 4.272, 24.038], [5.08, 1.688, 22.937], [5.08, 5.568, 24.406], [10.266, 4.743, 20.544], [4.461, 8.007, 16.626], [10.418, 0.666, 20.274], [6.849, 4.857, 14.053], [6.826, 9.52, 24.036], [6.831, 4.275, 24.037], [4.02, 4.063, 19.33], [7.034, 5.582, 20.245], [6.826, 8.048, 22.644], [9.646, 0.669, 18.35], [1.577, 1.686, 22.938], [1.687, 1.589, 20.828], [1.577, 8.377, 24.459], [8.576, 0.319, 24.413], [10.213, 1.373, 16.363], [10.665, 7.93, 19.688], [10.326, 9.522, 24.037], [3.329, 2.798, 22.652], [10.328, 2.798, 22.65], [8.575, 8.378, 24.456], [5.081, 3.128, 24.463], [3.856, 2.912, 16.895], [1.708, 4.28, 20.563], [4.957, 1.396, 20.845], [4.765, 9.566, 19.784], [5.074, 0.319, 24.408], [10.328, 8.048, 22.647], [3.328, 8.049, 22.646], [7.837, 5.958, 12.578], [8.577, 6.936, 22.931], [2.191, 3.109, 18.963], [8.737, 8.29, 11.319], [5.077, 6.936, 22.932], [3.329, 4.272, 24.039], [7.112, 1.06, 18.645], [1.579, 5.567, 24.407], [1.321, -0.077, 16.528], [6.494, 0.235, 20.371], [10.32, 2.817, 19.53], [8.903, 2.771, 17.122], [3.285, 5.752, 20.195], [8.356, 4.0, 20.319], [8.579, 3.129, 24.463], [8.746, 6.583, 20.797], [10.325, 5.519, 22.451], [4.865, 0.515, 11.879], [8.578, 1.685, 22.938], [1.438, 6.821, 20.82], [1.577, 3.126, 24.466], [3.32, 0.27, 22.452], [8.919, 0.875, 14.448], [3.328, 5.521, 22.452], [10.324, 0.27, 22.453], [3.212, 0.201, 20.264], [5.078, 8.376, 24.46], [6.825, 0.27, 22.452], [5.382, 7.948, 18.566], [5.181, 6.448, 20.817], [1.575, 0.318, 24.411], [6.83, 5.52, 22.449], [6.831, 2.799, 22.649], [3.326, 9.523, 24.037], [7.752, 7.73, 12.573], [8.348, 2.56, 18.87], [3.772, -0.141, 16.573], [10.409, 9.386, 14.025], [4.695, 5.569, 17.184], [8.939, 2.186, 11.019], [6.296, 6.76, 14.871], [8.38, 1.844, 12.756], [10.311, 5.83, 18.877], [6.719, 6.512, 18.614], [8.783, 4.812, 14.692], [6.772, 8.895, 17.025], [7.05, 8.981, 19.514], [9.317, 7.994, 18.044], [2.769, 1.377, 16.315], [5.311, 5.045, 12.776], [6.657, 3.784, 18.634], [3.028, 1.256, 18.622], [1.276, 7.556, 17.813], [5.265, 4.014, 17.354], [10.635, 5.788, 16.222], [6.208, 3.879, 15.852], [6.231, -0.038, 14.785], [3.688, 1.516, 14.548], [5.847, 8.457, 15.353], [1.902, 7.98, 14.943], [7.041, 2.956, 13.232], [4.758, 0.231, 13.747], [8.38, 9.476, 18.179]]}, "run_times": ["melt and quench of 2 cells with the learned potential PET-MAD, 64 runs (173 atoms): 2,499 to 8,274 s each on 4 vCPUs (AMD EPYC, Intel Xeon).", "r²SCAN relaxation, 127 runs (173 atoms): 129 to 1,338 s each on 16 vCPUs (AMD EPYC, Intel Xeon).", "HSE06 single point, 4 runs (173 atoms): 445 to 1,099 s each on 16 vCPUs (AMD EPYC, Intel Xeon)."]}